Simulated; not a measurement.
{"formula": "NiGeAsO6", "space_group": "P-31c", "property": "relaxed structure and formation energy", "method": {"name": "r²SCAN+U (U = 2.4 eV on Ni)", "program": "dft", "known_error": "On oxides and halides with a U in our tests, it missed measured formation enthalpies by 0.03 eV per atom and volumes by 1% on average. Its competing phases and elements may have used any of our builds. Put on one zero, their energies agreed within 0.13 meV per atom in nine of ten, but about one magnetic run in fifty ended in another state."}, "notes": ["A learned potential took the relaxation's first steps, and DFT finished it. No distortion of lower symmetry was looked for, except any that an order of spins or orbitals brings, so the crystal may be unstable against one.", "The hull is built from a list of measured and predicted phases of these elements, in the same method. Most of those were relaxed by a learned potential and then loosely by DFT, which in a few left the potential's cell as it was.", "The energies of the metals with a U, and of O₂, F₂ and Cl₂, each have a shift that is fitted to measured formation enthalpies.", "The states at the Fermi level are averaged over about 0.1 eV.", "Our list of phases has no other structure of this formula, so none was compared.", "r²SCAN+U can choose the wrong magnetic order, or give one to a crystal that really has none."], "caution": "Some of these results are doubtful; see the notes after them.", "structure": {"cell": {"a": 4.842, "c": 8.59}, "sites": [["Ni", "2b", 0, 0, 0], ["Ge", "2c", "1/3", "2/3", 0.25], ["As", "2d", "2/3", "1/3", 0.25], ["O", "12i", 0.0086, 0.3585, 0.6338]], "relaxed_in": "r²SCAN+U (U = 2.4 eV on Ni)", "before_relaxation": {"source": "a calculated one from the Alexandria database", "space_group": "P-31c", "cell": {"a": 4.92, "c": 8.733}, "sites": [["Ni", "2b", 0, 0, 0], ["Ge", "2c", "1/3", "2/3", 0.25], ["As", "2d", "2/3", "1/3", 0.25], ["O", "12i", 0.008, 0.3588, 0.6339]]}}, "values": {"formation_energy_eV_per_atom": -1.382, "energy_above_hull_meV_per_atom": 121, "band_gap_eV": 0.0, "states_at_fermi_level_per_eV_per_atom": 0.3, "unenhanced_sommerfeld_coefficient_mJ_per_K2_per_mol_of_atoms": 0.71, "density_g_per_cm3": 5.76, "volume_Å3_per_atom": 9.69, "magnetic_order": "ferromagnetic", "kind_of_order_is_decided_in_this_method": true, "net_moment_μB_per_formula_unit": 3.0, "dimensions_of_bonding": 3, "is_polar": false, "nearest_neighbours_Å": {"As–O": 1.83, "Ge–O": 1.88, "Ni–O": 2.06}, "neighbours": {"Ni": "6 O at 2.06 Å [NiO₆ octahedron]", "Ge": "6 O at 1.88 Å [GeO₆ octahedron, angles 81 to 95°]", "As": "6 O at 1.83 Å [AsO₆ octahedron, angles 84 to 93°]", "O": "1 As at 1.83 Å, 1 Ge at 1.88 Å and 1 Ni at 2.06 Å"}, "shortest_distances_of_other_pairs_Å": {"Ni–Ge": 3.53}, "lowest_mixture_of_other_formulas": [{"formula": "Ni3(AsO4)2", "space_group": "Cmce", "share_of_atoms": 0.361, "formation_energy_eV_per_atom": -1.414, "structure_is_from": "the Materials Project"}, {"formula": "GeO2", "space_group": "P4_2/mnm", "share_of_atoms": 0.333, "formation_energy_eV_per_atom": -1.917, "structure_is_from": "the Materials Project"}, {"formula": "NiAs2O6", "space_group": "P-31m", "share_of_atoms": 0.25, "formation_energy_eV_per_atom": -1.414, "structure_is_from": "the Materials Project"}, {"formula": "O2", "share_of_atoms": 0.056}], "energy_above_that_mixture_meV_per_atom": 121}, "notes_on_the_results": {"notes": ["Through its 6 O, Ni shares corners with 6 Ge and 6 As. Through its 6 O, Ge shares edges with 3 As, and corners with 6 Ni. Through its 6 O, As shares edges with 3 Ge, and corners with 6 Ni.", "The formation energy is relative to Ni's fitted energy, diamond Ge, black As (not its usual form) and O₂'s fitted energy.", "The Ni ions lie on a symmetry axis and, by a rough count from the net moment, may have their d level partly filled. Uniform strains that split it led to no clearly lower state, but no run started from a Jahn–Teller distortion that alternates from ion to ion. So r²SCAN+U could have missed a gap that needs such a distortion, or an order of the orbitals or charges.", "Occupations of the d shells' natural orbitals, out of 1 for each spin, with U = 2.4 eV on Ni: Ni, majority 1.00 × 3, 0.99 × 2 and minority 0.98 × 2, 0.91, 0.14 × 2.", "The electrons with a U may settle in several states, and this is the lowest that a search found in this cell.", "The crystal comes out as a metal with its U, which suits insulators: a U favours moments, and an order of charges or orbitals that would open a gap can be missed."]}, "run_times": {"relaxation_and_ground_state": ["The learned potential PET-OMat, first guess at the structure, which DFT may not use (18 atoms): 9 s on 4 vCPUs (AMD EPYC).", "r²SCAN+U single point, 8 runs (18 atoms): from 9 s (48 k-points, spin-polarised, light settings) to 20 s (192 k-points, spin-polarised, light settings) on 4 vCPUs (AMD EPYC), summing to 1.9 min.", "r²SCAN+U single point, 15 runs (spin-polarised): from 12 s (18 atoms, 196 k-points, light settings) to 3.3 min (72 atoms, 192 k-points) on 16 vCPUs, summing to 11 min.", "r²SCAN+U search for the lowest filling of the orbitals, 3 runs (spin-polarised, light settings): from 12 s (18 atoms, 18 k-points) to 2.2 min (36 atoms, 12 k-points) on 4 vCPUs (AMD EPYC), summing to 2.9 min.", "r²SCAN+U relaxation, 4 runs (spin-polarised): from 22 s (18 atoms, 320 k-points, 7 steps) to 3.4 min (72 atoms, 64 k-points, 8 steps) on 16 vCPUs (AMD EPYC), summing to 5.8 min.", "r²SCAN+U single point, 2 runs (36 atoms, 24 k-points, spin-polarised): 14 to 18 s each on 16 vCPUs (AMD EPYC).", "r²SCAN+U relaxation (36 atoms, 128 k-points, spin-polarised, 9 steps): 2.0 min on 16 vCPUs (AMD EPYC).", "r²SCAN+U single point with band energies, 3 runs (18 atoms, 768 k-points, spin-polarised): from 22 s (bands at 39 k-points) to 37 s (bands at 168 k-points) on 16 vCPUs (AMD EPYC), summing to 85 s.", "Together these used 5.8 vCPU-hours."]}}